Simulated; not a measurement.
{"formula": "Rb2NaCoF6", "space_group": "Immm", "property": "magnetic ground state among collinear orders", "method": {"name": "r²SCAN+U (U = 2.3 eV on Co)", "program": "dft", "known_error": "On oxides and halides with a U in our tests, it told rightly whether a magnet has a net moment or is an antiferromagnet in 158 of 184, missed measured ordered moments by 0.3 μB on average, and gave an order to 10 of 11 that really have none. Its competing phases and elements may have used one too. Put on one zero, their energies agreed within 0.13 meV per atom in nine of ten, but about one magnetic run in fifty ended in another state."}, "notes": ["The moments are spins alone, and a site's is that within a sphere whose radius is about 0.4 of its atom's shortest bond.", "A label such as F2 counts that element's sites, in the structure's order.", "In our tests on five chlorides and bromides, the gap in r²SCAN with a U was up to 1.5 eV too narrow. We have tested no fluoride, whose gap may be several eV too narrow.", "With a U, an order of the d orbitals can distort a crystal far more than it really does."], "caution": "Some of these results are doubtful; see the notes after them.", "values": {"magnetic_order": "antiferromagnetic", "kind_of_order_is_decided_in_this_method": true, "net_moment_μB_per_formula_unit": 0.0, "site_moments_μB": {"Co": [3.16, -3.16], "F2": [0.11, -0.11], "F1": [0.09, -0.09]}}, "structure": {"cell": {"a": 5.897, "b": 5.955, "c": 8.448}, "sites": [["Rb", "4i", 0, 0, 0.2508], ["Na", "2b", 0, 0.5, 0.5], ["Co", "2d", 0.5, 0, 0.5], ["F", "4j", 0.5, 0, 0.269], ["F", "8n", 0.2262, 0.2697, 0]], "relaxed_in": "r²SCAN+U (U = 2.3 eV on Co)", "starting_structure": "a calculated one from the Materials Project"}, "ground_state": {"method": "r²SCAN+U", "program": "dft", "energy_above_hull_meV_per_atom": 0}, "notes_on_the_results": {"notes": ["The lowest orders that were compared lie within 1 meV per magnetic atom of each other, so in this method the crystal would order only below about 10 K, if at all, unless other pairs of spins couple more strongly.", "The crystal's structure is within 0.1 Å of space group Fm-3m.", "The crystal's relaxation began in space group Fm-3m with 10 atoms in the primitive cell, and didn't keep that symmetry.", "Spins are parallel out to 5.90 Å, and opposed in 4/5 of the Co–Co pairs at 5.95 Å and in none at 8.38 Å. The spins form alternating (001) layers, 4.2 Å apart. In the usual cubic axes of the undistorted crystal, they are (100) layers.", "This is the lowest state found from four collinear starts. With the two compared states relaxed and with the full k-points, this state lies 0.8 meV per Co below parallel spins.", "The electrons with a U may settle in several states, and this is the lowest that a search found in this cell. The orbitals with a U have less symmetry than the starting structure, and the atoms were free to follow."]}}